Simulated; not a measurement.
{"material": "amorphous Hf₄₀Al₃₁Ta₂₉ oxide", "family": "amorphous high-κ oxides", "design": {"base": "Al", "second": "Ta", "second_percent": 29, "third": "Hf", "third_percent": 40, "fourth": null, "fourth_percent": 0, "nitrogen": 0}, "nominal_atomic_percent": {"Al": 10.37, "Hf": 13.38, "O": 66.56, "Ta": 9.7}, "method": "One cell of this glass, which learned potentials quenched from the melt and DFT then relaxed. One cell's values scatter about the glass's. Springs kept the hot anions from pairing. So fast a quench leaves more disorder than a real glass has, and the composition may really crystallise or unmix. VASP then calculated the cells in r²SCAN+rVV10 at one k-point, without spin. A cell counts as relaxed if no force is over 0.15 eV/Å. A learned potential proposes how the ions follow a strain or a field, and directions in which it slides are pinned. That can leave one cell's modulus a fifth too high. The moduli are Voigt's averages, an upper bound. Neighbours are counted within 1.32 times the cation's usual distance to its three nearest anions, and their means are over the cations. The mean bond length averages each kind of bond's median. The formation energy is from the elements' crystals and molecules, whose runs had their own cutoff and k-meshes, with no correction. The electrons' responses are plain r²SCAN's. The spectrum is of independent electrons on a finer mesh, with the empty bands raised by HSE06's shift. Tauc's line is fitted where α is 30,000 to 200,000 per cm, and no gap is given where it ends well below the cells' lowest transitions. The index is at 633 nm, from ε∞ in a finite field, with that spectrum's dispersion.", "check_against_measurements": {"summary": "Against measurements on dense films and bulk glasses of oxides and oxynitrides, this method's mean error, and its root-mean-square error in a change, were: density 1% low and 5% (45 cases); Young's modulus 18% low and 21% (29 cases); index 1% high and 3% (34 cases); dielectric constant κ 3% low and 37% (76 cases); Tauc gap 13% low and 23% (31 cases, and 1 with no value). Over amorphous materials of all sorts, they were 1% high and 2% for 50 bond lengths, and 1% high and 13% for 53 coordination numbers. No formation energy or thermal conductivity was compared.", "properties": {"density": {"bar": "met", "least_change_taken_as_resolved": "12%"}, "Young's modulus": {"bar": "missed, with an error in a change of 21% (23% among films), against a bar of 11% and 64% for predicting no change", "least_change_taken_as_resolved": "26%"}, "refractive index": {"bar": "missed, with an error in a change of 4.1% among films, against a bar of 3.5% and 19% for predicting no change", "least_change_taken_as_resolved": "7%"}, "dielectric constant κ": {"bar": "missed, with an error in a change of 37% (45% among films), against a bar of 15% and 90% for predicting no change", "least_change_taken_as_resolved": "57%"}, "Tauc gap": {"bar": "missed, with an error in a change of 23%, against a bar of 9% and 39% for predicting no change", "least_change_taken_as_resolved": "26%"}, "mean bond length": {"bar": "missed, with an error in a change of 2.7% among films, against a bar of 2% and 22% for predicting no change", "least_change_taken_as_resolved": "4%"}, "mean coordination number": {"bar": "missed, with an error in a change of 13% (15% among films), against a bar of 10% and 69% for predicting no change", "least_change_taken_as_resolved": "17%"}}}, "atoms_in_the_cell": {"Al": 11, "Hf": 14, "O": 67, "Ta": 9}, "density_g_per_cm3": 7.24, "youngs_modulus_gpa": 125.031, "mean_coordination": 5.676, "mean_bond_length_angstrom": 1.989, "formation_energy_ev_per_atom": -3.338, "static_dielectric_constant": 14.201, "refractive_index": 1.965, "tauc_gap_ev": 5.122, "bulk_modulus_gpa": 99.529, "shear_modulus_gpa": 48.438, "electronic_dielectric_constant": 3.746, "hse06_gap_between_levels_at_gamma_ev": 4.132, "failures": [], "structure_from_the_learned_potential": {"cubic_cell_side_angstrom": 10.822, "positions_angstrom": {"Al": [[10.047, 4.479, 5.146], [1.392, 9.636, 6.234], [5.892, 1.26, 6.244], [9.722, 8.77, 9.808], [10.36, 2.576, 10.363], [6.153, 4.553, 10.516], [0.641, 8.133, 1.682], [4.584, 7.035, 0.676], [7.913, 0.787, 8.979], [6.357, 8.602, 2.847], [10.402, 7.526, 4.351]], "Hf": [[1.491, 10.73, 0.28], [9.387, 10.452, 2.935], [5.929, 6.71, 8.038], [4.63, 9.313, 5.778], [8.916, 5.758, 10.035], [7.488, 3.424, 6.667], [6.876, 8.84, 10.27], [4.31, 3.731, 4.694], [1.152, 5.28, 2.97], [3.032, 8.394, 3.387], [8.048, 9.09, 6.552], [2.438, 6.028, 6.133], [6.695, 1.078, 3.386], [1.286, 5.665, 10.155]], "O": [[4.146, 3.367, 2.694], [6.112, 10.728, 9.542], [0.539, 0.365, 6.325], [5.269, 0.573, 2.088], [6.45, 10.303, 5.954], [7.027, 5.83, 9.498], [3.14, 4.116, 6.559], [10.207, 5.824, 3.834], [7.191, 7.182, 3.441], [2.745, 9.845, 5.125], [9.929, 2.765, 1.301], [3.908, 6.531, 7.689], [6.76, 5.323, 6.868], [9.595, 2.92, 6.377], [2.841, 1.244, 0.917], [1.88, 9.097, 7.843], [0.275, 3.585, 4.035], [4.955, 9.112, 3.782], [4.909, 1.597, 4.437], [1.569, 6.538, 8.069], [1.288, 7.345, 3.471], [8.947, 7.357, 5.682], [2.734, 7.128, 10.439], [4.397, 0.454, 6.91], [8.492, 10.118, 9.923], [0.192, 9.083, 0.142], [3.81, 1.808, 9.007], [6.287, 7.696, 6.043], [0.362, 5.458, 6.173], [5.249, 4.427, 8.881], [4.509, 9.032, 7.828], [2.024, 9.301, 1.879], [8.269, 4.622, 5.048], [5.41, 3.062, 6.387], [2.119, 1.525, 3.524], [2.51, 4.246, 9.386], [8.729, 0.182, 7.396], [9.219, 10.062, 5.062], [3.759, 7.109, 2.207], [8.527, 7.698, 10.688], [7.444, 1.778, 5.305], [10.6, 6.958, 9.523], [5.076, 5.42, 0.637], [5.561, 5.204, 4.499], [10.095, 8.561, 2.847], [7.081, 2.92, 2.737], [8.041, 4.593, 0.588], [9.7, 8.618, 7.946], [2.644, 5.022, 4.329], [5.039, 7.711, 9.795], [8.157, 0.847, 1.755], [9.179, 5.637, 7.939], [0.55, 8.065, 5.842], [6.301, 2.798, 0.03], [1.447, 3.675, 1.776], [0.63, 1.283, 10.023], [0.705, 6.357, 1.184], [10.553, 4.328, 10.004], [6.91, 1.832, 7.856], [0.199, 0.429, 1.876], [9.907, 1.358, 3.954], [3.16, 9.908, 9.876], [3.497, 7.486, 5.335], [7.427, 9.93, 3.23], [5.938, 8.351, 1.172], [8.717, 2.08, 9.919], [7.142, 8.337, 8.303]], "Ta": [[3.744, 1.601, 2.49], [3.089, 7.977, 8.767], [7.863, 2.68, 1.049], [3.795, 3.554, 8.29], [4.406, 0.037, 8.79], [10.464, 6.891, 7.443], [7.086, 6.176, 4.978], [9.686, 1.008, 5.925], [0.518, 2.25, 2.671]]}}, "structure_relaxed_by_dft": {"cubic_cell_side_angstrom": 10.803, "positions_angstrom": {"Al": [[10.027, 4.467, 5.122], [1.384, 9.615, 6.231], [5.881, 1.276, 6.249], [9.718, 8.754, 9.778], [10.334, 2.56, 10.335], [6.159, 4.56, 10.525], [0.64, 8.114, 1.671], [4.551, 7.013, 0.671], [7.885, 0.77, 8.963], [6.336, 8.585, 2.834], [10.378, 7.508, 4.344]], "Hf": [[1.503, 10.701, 0.274], [9.383, 10.428, 2.929], [5.913, 6.7, 8.022], [4.612, 9.315, 5.767], [8.909, 5.758, 10.06], [7.495, 3.436, 6.687], [6.873, 8.812, 10.25], [4.282, 3.733, 4.69], [1.153, 5.276, 2.95], [3.023, 8.386, 3.386], [8.022, 9.076, 6.533], [2.422, 6.04, 6.115], [6.689, 1.053, 3.413], [1.302, 5.619, 10.133]], "O": [[4.141, 3.389, 2.684], [6.121, 10.702, 9.519], [0.533, 0.365, 6.332], [5.278, 0.582, 2.086], [6.442, 10.307, 5.919], [7.024, 5.874, 9.52], [3.132, 4.136, 6.527], [10.179, 5.815, 3.822], [7.172, 7.164, 3.417], [2.725, 9.837, 5.109], [9.908, 2.741, 1.29], [3.894, 6.513, 7.658], [6.76, 5.328, 6.854], [9.582, 2.921, 6.381], [2.825, 1.254, 0.926], [1.892, 9.091, 7.829], [0.27, 3.585, 4.006], [4.943, 9.112, 3.767], [4.902, 1.607, 4.445], [1.56, 6.523, 8.052], [1.276, 7.329, 3.464], [8.923, 7.329, 5.673], [2.727, 7.1, 10.431], [4.387, 0.448, 6.889], [8.489, 10.094, 9.902], [0.211, 9.06, 0.127], [3.846, 1.819, 8.994], [6.268, 7.695, 6.023], [0.342, 5.443, 6.165], [5.281, 4.461, 8.864], [4.517, 9.008, 7.816], [2.015, 9.294, 1.876], [8.252, 4.599, 5.044], [5.375, 3.076, 6.418], [2.123, 1.541, 3.535], [2.545, 4.25, 9.311], [8.689, 0.163, 7.381], [9.203, 10.037, 5.053], [3.717, 7.086, 2.198], [8.534, 7.701, 10.681], [7.437, 1.8, 5.314], [10.589, 6.94, 9.502], [5.032, 5.396, 0.631], [5.544, 5.192, 4.511], [10.072, 8.536, 2.832], [7.072, 2.893, 2.753], [8.006, 4.575, 0.602], [9.677, 8.598, 7.926], [2.629, 5.027, 4.317], [5.015, 7.69, 9.771], [8.147, 0.828, 1.762], [9.145, 5.59, 7.954], [0.548, 8.042, 5.835], [6.278, 2.791, 0.031], [1.448, 3.672, 1.735], [0.624, 1.266, 9.995], [0.677, 6.349, 1.168], [10.54, 4.309, 9.989], [6.889, 1.831, 7.851], [0.21, 0.423, 1.879], [9.906, 1.35, 3.954], [3.163, 9.883, 9.874], [3.495, 7.49, 5.323], [7.424, 9.889, 3.223], [5.911, 8.323, 1.163], [8.691, 2.067, 9.894], [7.133, 8.322, 8.283]], "Ta": [[3.752, 1.615, 2.492], [3.087, 7.953, 8.757], [7.841, 2.652, 1.053], [3.858, 3.551, 8.228], [4.406, 0.036, 8.775], [10.425, 6.857, 7.44], [7.079, 6.169, 4.963], [9.663, 1.009, 5.919], [0.53, 2.243, 2.654]]}}, "run_times": ["melt and quench on the learned potential PET-MAD-S 1.6 (with VASP's single points, to correct its pressure), 6 runs (99 to 101 atoms): 3,480 to 7,638 s each on 4 vCPUs (AMD EPYC, Intel Xeon).", "r²SCAN+rVV10 relaxation in VASP, 6 runs (99 to 101 atoms): 284 to 889 s each on 16 vCPUs (AMD EPYC, Intel Xeon).", "r²SCAN response to a field in VASP, 4 runs (99 to 101 atoms): 1,167 to 2,061 s each on 16 vCPUs (AMD EPYC).", "r²SCAN+rVV10 force constants in VASP, 4 runs (99 to 101 atoms): 542 to 781 s each on 16 vCPUs (AMD EPYC, Intel Xeon).", "r²SCAN+rVV10 elastic constants in VASP, 6 runs (99 to 101 atoms): 642 to 1,543 s each on 16 vCPUs (AMD EPYC, Intel Xeon).", "HSE06 levels in VASP, 4 runs (99 to 101 atoms): 144 to 294 s each on 16 vCPUs (AMD EPYC, Intel Xeon).", "r²SCAN optical spectrum in VASP, 4 runs (99 to 101 atoms): 393 to 650 s each on 16 vCPUs (AMD EPYC, Intel Xeon)."]}